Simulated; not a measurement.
{"formula": "Ba2Fe4AsP3", "space_group": "Amm2", "property": "relaxed structure and formation energy", "method": {"name": "r²SCAN", "program": "dft", "known_error": "On magnetic metals in our tests, it missed measured formation enthalpies by 0.08 eV per atom and volumes by 2% on average. Its competing phases and elements may have used one too. Put on one zero, their energies agreed within 0.13 meV per atom in nine of ten, but about one magnetic run in fifty ended in another state."}, "notes": ["A learned potential took the relaxation's first steps, and DFT finished it. No distortion of lower symmetry was looked for, except any that an order of spins or orbitals brings, so the crystal may be unstable against one.", "The hull is built from a list of measured and predicted phases of these elements, in the same method. Most of those were relaxed by a learned potential and then loosely by DFT, which in a few left the potential's cell as it was.", "In our tests the cohesive energies of 22 transition metals missed by 0.4 eV per atom on average, and a compound carries its elements' errors in proportion.", "The states at the Fermi level are averaged over about 0.1 eV.", "A label such as Ba1 counts that element's sites, in the structure's order.", "Our list of phases has no other structure of this formula, so none was compared.", "r²SCAN puts the magnetic metals Cr, Fe and Co too low in energy beside many of their compounds, so one that has been made can seem unstable, most of all where that element is among its competing phases. In our tests, the formation energies of CoSb, Co₂P, Zr₂Co, HfCo₂, FeGe, FeSi and Cr₃Si lay about 0.1 to 0.2 eV per atom above measured ones, but those of Pt's alloys with Cr or Fe (CrPt₃, FePt, FePt₃ and Fe₃Pt) lay about as far below.", "In square sheets of Fe in tetrahedra, r²SCAN gives moments that are too large, and often a gap. Real crystals with such sheets are mostly metals, with smaller moments or, as in FeSe and LiFeAs, no magnetic order.", "r²SCAN can give a metal moments that are too large, or that the real one lacks, and can choose the wrong order."], "structure": {"cell": {"a": 5.465, "b": 5.673, "c": 12.824}, "sites": [["Ba", "2a", 0, 0, -0.0005], ["Ba", "2b", 0.5, 0, 0.5], ["Fe", "8f", 0.2543, 0.2468, 0.2539], ["As", "2a", 0, 0, 0.647], ["P", "2a", 0, 0, 0.3487], ["P", "2b", 0.5, 0, 0.1552], ["P", "2b", 0.5, 0, 0.8503]], "relaxed_in": "r²SCAN", "before_relaxation": {"source": "a calculated one from the Materials Project", "space_group": "Amm2", "cell": {"a": 5.464, "b": 5.458, "c": 12.491}, "sites": [["Ba", "2a", 0, 0, 0], ["Ba", "2b", 0.5, 0, 0.5005], ["Fe", "8f", 0.2538, 0.2465, 0.2541], ["As", "2a", 0, 0, 0.6541], ["P", "2a", 0, 0, 0.3384], ["P", "2b", 0.5, 0, 0.1656], ["P", "2b", 0.5, 0, 0.8393]]}}, "values": {"formation_energy_eV_per_atom": -0.775, "energy_above_hull_meV_per_atom": 5, "cohesive_energy_eV_per_atom": 4.35, "band_gap_eV": 0.0, "states_at_fermi_level_per_eV_per_atom": 0.11, "unenhanced_sommerfeld_coefficient_mJ_per_K2_per_mol_of_atoms": 0.27, "density_g_per_cm3": 5.56, "volume_Å3_per_atom": 19.88, "magnetic_order": "antiferromagnetic", "kind_of_order_is_decided_in_this_method": true, "net_moment_μB_per_formula_unit": 0.0, "dimensions_of_bonding": 3, "is_polar": true, "nearest_neighbours_Å": {"Fe–P": 2.32, "Fe–As": 2.42, "Ba–As": 3.32, "Ba–P": 3.34}, "neighbours": {"Ba1": "6 P (2 at 3.34, 2 at 3.38 and 2 at 3.43 Å) and 2 As at 3.41 Å [BaP₆As₂ cube]", "Ba2": "2 As at 3.32 Å and 6 P (2 at 3.35, 2 at 3.43 and 2 at 3.46 Å) [BaAs₂P₆ cube]", "Fe": "3 P at 2.32 Å, 1 As at 2.42 Å and 4 Fe at 2.69 to 2.87 Å [FeP₃As tetrahedron, angles 105 to 116°]", "As": "4 Fe at 2.42 Å and 4 Ba (2 at 3.32 and 2 at 3.41 Å)", "P1, P2 and P3": "4 Fe at 2.32 Å and 4 Ba at 3.34 to 3.46 Å"}, "shortest_distances_of_other_pairs_Å": {"Ba–Fe": 3.7, "Ba–Ba": 3.94}, "lowest_mixture_of_other_formulas": [{"formula": "BaFe2P2", "space_group": "I4/mmm", "share_of_atoms": 0.75, "formation_energy_eV_per_atom": -0.812, "structure_is_from": "the Materials Project"}, {"formula": "BaFe2As2", "space_group": "I4/mmm", "share_of_atoms": 0.25, "formation_energy_eV_per_atom": -0.684, "structure_is_from": "the Materials Project"}], "energy_above_that_mixture_meV_per_atom": 5}, "notes_on_the_results": {"notes": ["Through its 2 As and 6 P, each Ba shares faces with 4 Ba, edges with 4 Ba and 8 Fe, and corners with 16 Fe. Through its 1 As and 3 P, Fe shares edges with 4 Ba and 4 Fe, and corners with 8 Ba and 4 Fe (Fe–P/As–Fe 111 to 117°).", "The formation energy is relative to bcc Ba, ferromagnetic bcc Fe, black As (not its usual form) and black P (measured enthalpies usually start from red P or else from white P, which lies higher).", "It has no gap, as the valence and conduction bands overlap, by at least 0.45 eV."]}, "run_times": {"relaxation_and_ground_state": ["r²SCAN single point, 9 runs (10 atoms): from 20 s (300 k-points, light settings) to 43 s (216 k-points, spin-polarised, light settings) on 4 vCPUs (AMD EPYC), summing to 4.9 min.", "r²SCAN single point, 37 runs (spin-polarised): from 13 s (10 atoms, 200 k-points, light settings) to 53 s (20 atoms, 252 k-points) on 16 vCPUs (AMD EPYC), summing to 16 min.", "r²SCAN relaxation, 8 runs: from 14 s (10 atoms, 200 k-points, 5 steps) to 64 s (20 atoms, 120 k-points, spin-polarised, 9 steps) on 16 vCPUs (AMD EPYC), summing to 6.1 min.", "r²SCAN single point (10 atoms, 300 k-points, spin-polarised, light settings): 6.9 min on 16 vCPUs (AMD EPYC).", "r²SCAN single point with band energies, 3 runs (10 atoms, 504 k-points, spin-polarised): from 39 s (bands at 18 k-points) to 82 s (bands at 320 k-points) on 16 vCPUs (AMD EPYC), summing to 2.7 min.", "Together these used 8.9 vCPU-hours."]}}